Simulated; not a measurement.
{"formula": "Li2LaTcN4", "space_group": "Pmn2_1", "property": "orbital make-up of the electronic states", "method": {"name": "r²SCAN, with Löwdin's projections of the states", "program": "our DFT code", "known_error": "In our tests on 61 crystals, our DFT code and VASP agreed within 0.05 eV on a centre and 1 point on a share nine times in ten, but another choice of orbitals often changes a share by 10 to 60% of itself, and typically moves a centre by 0.1 eV, or by 0.3 for an early metal's d and 0.7 for a metal's p."}, "notes": ["Our DFT code projects the states on free atoms' orbitals, made orthogonal by Löwdin's method, and our own script averages over energy, so counts and shares are approximate.", "A shell's centre is the mean energy of the middle 80% of its filled states, over all its element's atoms, and its marks are the means around their 10% and 90% points. Its count includes its share of the bonds, so a formally empty shell has one too.", "What a shell has below the lowest energy that is counted, as in the 2s bands of N, O and F, is left out, so its count can be short.", "Energies are from the valence-band top, and states are counted down to −12 eV. A shell may have gaps between its marks, so its centre is a mean and needn't be a level. Weight in a distant band can pull a mark far out, and the centre too.", "The shares of the highest filled and the lowest empty state are means over any states that are degenerate with them. Those within 0.3 eV can differ, since a flatter band nearby can outweigh that state.", "The rest of the states lies in shells that aren't named, such as most elements' outer s, or in no orbital, as between the atoms. Most metals' empty p shells aren't projected on, so their neighbours' counts and shares take in part of that weight.", "The d shell of La is wide enough to take in part of the neighbours' states, so its weight in the filled states can be too high.", "The f shell of La is empty in the free atom, so its count is mixed in from other states, and its weight in the filled states depends much on the projection.", "r²SCAN puts the empty f levels of La too low, so their share of the lowest empty states can be too high.", "The remaining notes are on the crystal's structure and ground state.", "The gap in r²SCAN is typically 20 to 30% too narrow, by our tests."], "values": {"filled_shells": {"La 5d": {"electrons_per_atom": 1.4, "centre_eV": -2.56, "lower_mark_eV": -4.5, "upper_mark_eV": -0.9}, "La 4f": {"electrons_per_atom": 0.2, "centre_eV": -1.4, "lower_mark_eV": -3.7, "upper_mark_eV": -0.4}, "Tc 4d": {"electrons_per_atom": 4.5, "centre_eV": -4.28, "lower_mark_eV": -4.8, "upper_mark_eV": -3.2}, "N 2p": {"electrons_per_atom": 4.1, "centre_eV": -2.16, "lower_mark_eV": -4.5, "upper_mark_eV": -0.5}}, "shares_within_0.3_eV_of_the_valence_band_top_percent": {"N 2p": 91, "La 4f": 3, "La 5d": 1, "Tc 4d": 1, "the rest": 4}, "shares_within_0.3_eV_of_the_conduction_band_bottom_percent": {"Tc 4d": 44, "N 2p": 32, "La 5d": 13, "La 4f": 4, "the rest": 7}, "shares_of_the_highest_filled_state_percent": {"N 2p": 94, "La 4f": 3, "Tc 4d": 1, "the rest": 2}, "shares_of_the_lowest_empty_state_percent": {"Tc 4d": 47, "N 2p": 27, "La 5d": 15, "La 4f": 2, "the rest": 9}}, "structure": {"cell": {"a": 7.673, "b": 5.203, "c": 5.177}, "sites": [["Li", "4b", 0.2464, 0.2089, 0], ["La", "2a", 0, 0.2279, 0.4962], ["Tc", "2a", 0, 0.7, 0.0113], ["N", "2a", 0, 0.356, 0.9638], ["N", "2a", 0, 0.735, 0.3578], ["N", "4b", 0.1928, 0.8417, 0.8748]], "relaxed_in": "r²SCAN", "starting_structure": "a calculated one from the Alexandria database"}, "ground_state": {"method": "r²SCAN", "program": "our DFT code", "energy_above_hull_meV_per_atom": 0, "magnetic_order": "none"}, "run_times": {"this_property": ["Our DFT code, r²SCAN single point with density of states (16 atoms, 100 k-points, 968-point k-mesh for the density of states): 39 s on 16 vCPUs (Intel Xeon)."]}}